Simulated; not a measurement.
{"series": "Responses to fields and strains: AlN with 8 X on cation sites, in a cell of 48 formula units, stress-free", "what_changes": "the element X", "about": "These values are gathered from the members' own records, and the series may have further members that aren't given here. A pair of members is compared in the methods that have both. The methods disagree on it if two put it in opposite orders, each by more than any stated margin, and it's otherwise too close to tell if one is within that margin. Signs are counted likewise. A percentage is null where the mean size is within the margin. Agreement between methods doesn't show that they're right.", "quantities": [{"quantity": "the wurtzite phase's static permittivity along c", "methods_and_checks": ["DFT, for one domain at 0 K, from structures that the learned potential PET-MAD proposed. Each functional has its own relaxations. Against measurements, the static permittivity of stress-free cells in r²SCAN+rVV10 had errors of −35 to +15% (9 values) in AlN and its alloys."], "members": [{"member": "Sc", "r²SCAN+rVV10": 10.92, "r²SCAN": 10.94, "PBEsol": 11.66, "LDA": 11.41, "HSE06": 10.86}, {"member": "B", "r²SCAN+rVV10": 10.05, "r²SCAN": 10.12, "PBEsol": 10.5, "LDA": 10.17, "HSE06": 9.84}, {"member": "Y", "r²SCAN+rVV10": 11.35, "r²SCAN": 11.4, "PBEsol": 12.12, "LDA": 11.83, "HSE06": 11.34}, {"member": "Gd", "r²SCAN+rVV10": 11.41, "r²SCAN": 11.47, "PBEsol": 12.16, "LDA": 11.88, "HSE06": 11.39}, {"member": "La", "r²SCAN+rVV10": 13.11, "r²SCAN": 13.2, "PBEsol": 14.01, "LDA": 13.69, "HSE06": 12.9}, {"member": "Lu", "r²SCAN+rVV10": 10.68, "r²SCAN": 10.72, "PBEsol": 11.38, "LDA": 11.11, "HSE06": 10.73}, {"member": "In", "r²SCAN+rVV10": 9.78, "r²SCAN": 9.82, "PBEsol": 10.43, "LDA": 10.12, "HSE06": 9.69}, {"member": "Er", "r²SCAN+rVV10": 11.01, "r²SCAN": 11.05, "PBEsol": 11.73, "LDA": 11.45, "HSE06": 11.02}, {"member": "Ga", "r²SCAN+rVV10": 9.31, "r²SCAN": 9.35, "PBEsol": 9.95, "LDA": 9.66, "HSE06": 9.28}, {"member": "Nd", "r²SCAN+rVV10": 12.0, "r²SCAN": 12.07, "PBEsol": 12.77, "LDA": 12.45, "HSE06": 11.9}, {"member": "Dy", "r²SCAN+rVV10": 11.2, "r²SCAN": 11.25, "PBEsol": 11.93, "LDA": 11.65, "HSE06": 11.2}, {"member": "Yb", "r²SCAN+rVV10": 10.84, "r²SCAN": 10.87, "PBEsol": 11.53, "LDA": 11.26, "HSE06": 10.85}, {"member": "Sb", "note": "Its own record lists a doubt. In PBEsol and LDA the wurtzite phase's gap is under 0.6 eV, where a functional's error in the gap can weigh heavily on the responses.", "r²SCAN+rVV10": 18.22, "r²SCAN": 18.47, "PBEsol": 21.01, "LDA": 20.45, "HSE06": 17.39}, {"member": "Cr", "note": "Its own record lists a doubt. In r²SCAN+rVV10 and r²SCAN the wurtzite phase's gap is under 0.6 eV, where a functional's error in the gap can weigh heavily on the responses.", "r²SCAN+rVV10": 13.22, "r²SCAN": 13.26, "HSE06": 10.61}, {"member": "Fe", "note": "Its own record lists a doubt. In the wurtzite phase the DFT code warned of lower_energy_magnetic_state.", "r²SCAN+rVV10": 10.4, "r²SCAN": 10.43, "HSE06": 10.16}], "agreement": {"margin": 0.05, "all methods": {"on_each_member's_sign": {"agree": 15, "disagree": 0}, "on_each_pair's_order": {"agree": 92, "disagree": 9, "too_close_to_tell": 4}}, "r²SCAN against r²SCAN+rVV10": {"on_each_member's_sign": {"agree": 15, "disagree": 0}, "on_each_pair's_order": {"agree": 105, "disagree": 0}, "mean_difference": 0.0613, "mean_absolute_difference_as_percent_of_the_mean_size": 0.5, "mean_absolute_difference_in_changes_between_members_as_percent_of_their_mean_size": 2.2}, "HSE06 against r²SCAN+rVV10": {"on_each_member's_sign": {"agree": 15, "disagree": 0}, "on_each_pair's_order": {"agree": 94, "disagree": 9, "too_close_to_tell": 2}, "mean_difference": -0.289, "mean_absolute_difference_as_percent_of_the_mean_size": 2.6, "mean_absolute_difference_in_changes_between_members_as_percent_of_their_mean_size": 24.6}, "PBEsol against r²SCAN+rVV10": {"on_each_member's_sign": {"agree": 13, "disagree": 0}, "on_each_pair's_order": {"agree": 77, "disagree": 0, "too_close_to_tell": 1}, "mean_difference": 0.869, "mean_absolute_difference_as_percent_of_the_mean_size": 7.5, "mean_absolute_difference_in_changes_between_members_as_percent_of_their_mean_size": 19.9}, "LDA against r²SCAN+rVV10": {"on_each_member's_sign": {"agree": 13, "disagree": 0}, "on_each_pair's_order": {"agree": 75, "disagree": 0, "too_close_to_tell": 3}, "mean_difference": 0.558, "mean_absolute_difference_as_percent_of_the_mean_size": 4.8, "mean_absolute_difference_in_changes_between_members_as_percent_of_their_mean_size": 18.0}}}, {"quantity": "the wurtzite phase's e33, in C/m²", "methods_and_checks": ["DFT, for one domain at 0 K, from structures that the learned potential PET-MAD proposed. Each functional has its own relaxations. Against measurements, the constants e of stress-free cells in r²SCAN+rVV10 had errors of −13 to +24% (14 values) in AlN and its alloys."], "members": [{"member": "Sc", "r²SCAN+rVV10": 1.99, "r²SCAN": 1.92, "PBEsol": 2.08, "LDA": 2.18, "HSE06": 2.01}, {"member": "B", "r²SCAN+rVV10": 1.18, "r²SCAN": 1.11, "PBEsol": 1.37, "LDA": 1.45, "HSE06": 1.29}, {"member": "Y", "r²SCAN+rVV10": 1.79, "r²SCAN": 1.74, "PBEsol": 1.91, "LDA": 1.98, "HSE06": 1.83}, {"member": "Gd", "r²SCAN+rVV10": 1.58, "r²SCAN": 1.53, "PBEsol": 1.7, "LDA": 1.77, "HSE06": 1.61}, {"member": "La", "r²SCAN+rVV10": 1.17, "r²SCAN": 1.11, "PBEsol": 1.32, "LDA": 1.38, "HSE06": 1.19}, {"member": "Lu", "r²SCAN+rVV10": 1.85, "r²SCAN": 1.79, "PBEsol": 1.93, "LDA": 2.01, "HSE06": 1.87}, {"member": "In", "r²SCAN+rVV10": 1.37, "r²SCAN": 1.32, "PBEsol": 1.4, "LDA": 1.45, "HSE06": 1.37}, {"member": "Er", "r²SCAN+rVV10": 1.79, "r²SCAN": 1.74, "PBEsol": 1.89, "LDA": 1.96, "HSE06": 1.81}, {"member": "Ga", "r²SCAN+rVV10": 1.34, "r²SCAN": 1.29, "PBEsol": 1.39, "LDA": 1.45, "HSE06": 1.36}, {"member": "Nd", "r²SCAN+rVV10": 1.32, "r²SCAN": 1.27, "PBEsol": 1.47, "LDA": 1.52, "HSE06": 1.36}, {"member": "Dy", "r²SCAN+rVV10": 1.7, "r²SCAN": 1.65, "PBEsol": 1.81, "LDA": 1.88, "HSE06": 1.72}, {"member": "Yb", "r²SCAN+rVV10": 1.86, "r²SCAN": 1.81, "PBEsol": 1.94, "LDA": 2.02, "HSE06": 1.88}, {"member": "Sb", "note": "Its own record lists a doubt. In PBEsol and LDA the wurtzite phase's gap is under 0.6 eV, where a functional's error in the gap can weigh heavily on the responses.", "r²SCAN+rVV10": 0.9, "r²SCAN": 0.85, "PBEsol": 0.97, "LDA": 1.02, "HSE06": 1.03}, {"member": "Cr", "note": "Its own record lists a doubt. In r²SCAN+rVV10 and r²SCAN the wurtzite phase's gap is under 0.6 eV, where a functional's error in the gap can weigh heavily on the responses.", "r²SCAN+rVV10": 1.65, "r²SCAN": 1.59, "HSE06": 2.13}, {"member": "Fe", "note": "Its own record lists a doubt. In the wurtzite phase the DFT code warned of lower_energy_magnetic_state.", "r²SCAN+rVV10": 1.39, "r²SCAN": 1.34, "HSE06": 1.42}], "agreement": {"margin": 0.015, "all methods": {"on_each_member's_sign": {"agree": 15, "disagree": 0}, "on_each_pair's_order": {"agree": 91, "disagree": 8, "too_close_to_tell": 6}}, "r²SCAN against r²SCAN+rVV10": {"on_each_member's_sign": {"agree": 15, "disagree": 0}, "on_each_pair's_order": {"agree": 102, "disagree": 0, "too_close_to_tell": 3}, "mean_difference": -0.0547, "mean_absolute_difference_as_percent_of_the_mean_size": 3.6, "mean_absolute_difference_in_changes_between_members_as_percent_of_their_mean_size": 2.0}, "HSE06 against r²SCAN+rVV10": {"on_each_member's_sign": {"agree": 15, "disagree": 0}, "on_each_pair's_order": {"agree": 93, "disagree": 6, "too_close_to_tell": 6}, "mean_difference": 0.0667, "mean_absolute_difference_as_percent_of_the_mean_size": 4.4, "mean_absolute_difference_in_changes_between_members_as_percent_of_their_mean_size": 24.1}, "PBEsol against r²SCAN+rVV10": {"on_each_member's_sign": {"agree": 13, "disagree": 0}, "on_each_pair's_order": {"agree": 72, "disagree": 2, "too_close_to_tell": 4}, "mean_difference": 0.103, "mean_absolute_difference_as_percent_of_the_mean_size": 6.8, "mean_absolute_difference_in_changes_between_members_as_percent_of_their_mean_size": 13.1}, "LDA against r²SCAN+rVV10": {"on_each_member's_sign": {"agree": 13, "disagree": 0}, "on_each_pair's_order": {"agree": 70, "disagree": 2, "too_close_to_tell": 6}, "mean_difference": 0.172, "mean_absolute_difference_as_percent_of_the_mean_size": 11.2, "mean_absolute_difference_in_changes_between_members_as_percent_of_their_mean_size": 13.9}}}, {"quantity": "the wurtzite phase's d33 with its plane clamped, in pm/V", "methods_and_checks": ["DFT, for one domain at 0 K, from structures that the learned potential PET-MAD proposed. Each functional has its own relaxations. Against measurements, the constants d of stress-free cells in r²SCAN+rVV10 had errors of −22 to +28% (9 values) in AlN and its alloys."], "members": [{"member": "Sc", "r²SCAN+rVV10": 6.98, "r²SCAN": 6.71, "PBEsol": 7.99, "LDA": 8.1, "HSE06": 7.11}, {"member": "B", "r²SCAN+rVV10": 2.92, "r²SCAN": 2.76, "PBEsol": 3.61, "LDA": 3.64, "HSE06": 3.17}, {"member": "Y", "r²SCAN+rVV10": 6.15, "r²SCAN": 5.98, "PBEsol": 7.18, "LDA": 7.12, "HSE06": 6.38}, {"member": "Gd", "r²SCAN+rVV10": 5.24, "r²SCAN": 5.09, "PBEsol": 6.17, "LDA": 6.1, "HSE06": 5.4}, {"member": "La", "r²SCAN+rVV10": 3.78, "r²SCAN": 3.62, "PBEsol": 4.65, "LDA": 4.6, "HSE06": 3.88}, {"member": "Lu", "r²SCAN+rVV10": 6.37, "r²SCAN": 6.17, "PBEsol": 7.25, "LDA": 7.23, "HSE06": 6.55}, {"member": "In", "r²SCAN+rVV10": 3.8, "r²SCAN": 3.67, "PBEsol": 4.14, "LDA": 4.1, "HSE06": 3.79}, {"member": "Er", "r²SCAN+rVV10": 6.13, "r²SCAN": 5.94, "PBEsol": 7.08, "LDA": 7.03, "HSE06": 6.27}, {"member": "Ga", "r²SCAN+rVV10": 3.39, "r²SCAN": 3.29, "PBEsol": 3.81, "LDA": 3.77, "HSE06": 3.47}, {"member": "Nd", "r²SCAN+rVV10": 4.24, "r²SCAN": 4.1, "PBEsol": 5.16, "LDA": 5.07, "HSE06": 4.46}, {"member": "Dy", "r²SCAN+rVV10": 5.72, "r²SCAN": 5.56, "PBEsol": 6.68, "LDA": 6.62, "HSE06": 5.88}, {"member": "Yb", "r²SCAN+rVV10": 6.43, "r²SCAN": 6.23, "PBEsol": 7.33, "LDA": 7.32, "HSE06": 6.57}, {"member": "Sb", "note": "Its own record lists a doubt. In PBEsol and LDA the wurtzite phase's gap is under 0.6 eV, where a functional's error in the gap can weigh heavily on the responses.", "r²SCAN+rVV10": 2.72, "r²SCAN": 2.6, "PBEsol": 3.18, "LDA": 3.2, "HSE06": 3.11}, {"member": "Cr", "note": "Its own record lists a doubt. In r²SCAN+rVV10 and r²SCAN the wurtzite phase's gap is under 0.6 eV, where a functional's error in the gap can weigh heavily on the responses. The wurtzite phase's softest strain has a modulus of 63 GPa in r²SCAN+rVV10, 60 GPa in r²SCAN and 30 GPa in HSE06, so the constants d that involve it are uncertain.", "r²SCAN+rVV10": 5.76, "r²SCAN": 5.51, "HSE06": 7.71}, {"member": "Fe", "note": "Its own record lists a doubt. In the wurtzite phase the DFT code warned of lower_energy_magnetic_state.", "r²SCAN+rVV10": 3.9, "r²SCAN": 3.77, "HSE06": 4.0}], "agreement": {"margin": 0.05, "all methods": {"on_each_member's_sign": {"agree": 15, "disagree": 0}, "on_each_pair's_order": {"agree": 96, "disagree": 5, "too_close_to_tell": 4}}, "r²SCAN against r²SCAN+rVV10": {"on_each_member's_sign": {"agree": 15, "disagree": 0}, "on_each_pair's_order": {"agree": 102, "disagree": 0, "too_close_to_tell": 3}, "mean_difference": -0.169, "mean_absolute_difference_as_percent_of_the_mean_size": 3.4, "mean_absolute_difference_in_changes_between_members_as_percent_of_their_mean_size": 3.2}, "HSE06 against r²SCAN+rVV10": {"on_each_member's_sign": {"agree": 15, "disagree": 0}, "on_each_pair's_order": {"agree": 96, "disagree": 5, "too_close_to_tell": 4}, "mean_difference": 0.281, "mean_absolute_difference_as_percent_of_the_mean_size": 5.8, "mean_absolute_difference_in_changes_between_members_as_percent_of_their_mean_size": 19.7}, "PBEsol against r²SCAN+rVV10": {"on_each_member's_sign": {"agree": 13, "disagree": 0}, "on_each_pair's_order": {"agree": 76, "disagree": 0, "too_close_to_tell": 2}, "mean_difference": 0.797, "mean_absolute_difference_as_percent_of_the_mean_size": 16.2, "mean_absolute_difference_in_changes_between_members_as_percent_of_their_mean_size": 14.7}, "LDA against r²SCAN+rVV10": {"on_each_member's_sign": {"agree": 13, "disagree": 0}, "on_each_pair's_order": {"agree": 76, "disagree": 0, "too_close_to_tell": 2}, "mean_difference": 0.772, "mean_absolute_difference_as_percent_of_the_mean_size": 15.7, "mean_absolute_difference_in_changes_between_members_as_percent_of_their_mean_size": 15.0}}}, {"quantity": "the wurtzite phase's thickness coupling kt², in %", "methods_and_checks": ["DFT, for one domain at 0 K, from structures that the learned potential PET-MAD proposed. Each functional has its own relaxations. Against measurements, the coupling of stress-free cells in r²SCAN+rVV10 had errors of −4 to +94% (7 values) in AlN and its alloys."], "members": [{"member": "Sc", "r²SCAN+rVV10": 12.6, "r²SCAN": 11.8, "PBEsol": 13.8, "LDA": 14.9, "HSE06": 12.9}, {"member": "B", "r²SCAN+rVV10": 3.7, "r²SCAN": 3.3, "PBEsol": 5.1, "LDA": 5.5, "HSE06": 4.5}, {"member": "Y", "r²SCAN+rVV10": 9.9, "r²SCAN": 9.3, "PBEsol": 11.3, "LDA": 11.8, "HSE06": 10.4}, {"member": "Gd", "r²SCAN+rVV10": 7.6, "r²SCAN": 7.1, "PBEsol": 8.9, "LDA": 9.3, "HSE06": 7.9}, {"member": "La", "r²SCAN+rVV10": 3.7, "r²SCAN": 3.3, "PBEsol": 4.7, "LDA": 5.0, "HSE06": 3.9}, {"member": "Lu", "r²SCAN+rVV10": 11.1, "r²SCAN": 10.4, "PBEsol": 12.2, "LDA": 12.9, "HSE06": 11.4}, {"member": "In", "r²SCAN+rVV10": 5.7, "r²SCAN": 5.3, "PBEsol": 5.9, "LDA": 6.2, "HSE06": 5.7}, {"member": "Er", "r²SCAN+rVV10": 10.1, "r²SCAN": 9.6, "PBEsol": 11.4, "LDA": 12.0, "HSE06": 10.4}, {"member": "Ga", "r²SCAN+rVV10": 5.2, "r²SCAN": 4.9, "PBEsol": 5.7, "LDA": 6.0, "HSE06": 5.4}, {"member": "Nd", "r²SCAN+rVV10": 5.0, "r²SCAN": 4.6, "PBEsol": 6.3, "LDA": 6.5, "HSE06": 5.4}, {"member": "Dy", "r²SCAN+rVV10": 8.9, "r²SCAN": 8.4, "PBEsol": 10.3, "LDA": 10.8, "HSE06": 9.2}, {"member": "Yb", "r²SCAN+rVV10": 11.1, "r²SCAN": 10.5, "PBEsol": 12.2, "LDA": 12.9, "HSE06": 11.4}, {"member": "Sb", "note": "Its own record lists a doubt. In PBEsol and LDA the wurtzite phase's gap is under 0.6 eV, where a functional's error in the gap can weigh heavily on the responses.", "r²SCAN+rVV10": 1.5, "r²SCAN": 1.3, "PBEsol": 1.6, "LDA": 1.8, "HSE06": 2.0}, {"member": "Cr", "note": "Its own record lists a doubt. In r²SCAN+rVV10 and r²SCAN the wurtzite phase's gap is under 0.6 eV, where a functional's error in the gap can weigh heavily on the responses.", "r²SCAN+rVV10": 7.5, "r²SCAN": 6.9, "HSE06": 14.8}, {"member": "Fe", "note": "Its own record lists a doubt. In the wurtzite phase the DFT code warned of lower_energy_magnetic_state.", "r²SCAN+rVV10": 5.5, "r²SCAN": 5.2, "HSE06": 5.9}], "agreement": {"margin": 0.15, "all methods": {"on_each_member's_sign": {"agree": 15, "disagree": 0}, "on_each_pair's_order": {"agree": 92, "disagree": 10, "too_close_to_tell": 3}}, "r²SCAN against r²SCAN+rVV10": {"on_each_member's_sign": {"agree": 15, "disagree": 0}, "on_each_pair's_order": {"agree": 101, "disagree": 0, "too_close_to_tell": 4}, "mean_difference": -0.48, "mean_absolute_difference_as_percent_of_the_mean_size": 6.6, "mean_absolute_difference_in_changes_between_members_as_percent_of_their_mean_size": 4.8}, "HSE06 against r²SCAN+rVV10": {"on_each_member's_sign": {"agree": 15, "disagree": 0}, "on_each_pair's_order": {"agree": 93, "disagree": 7, "too_close_to_tell": 5}, "mean_difference": 0.807, "mean_absolute_difference_as_percent_of_the_mean_size": 11.1, "mean_absolute_difference_in_changes_between_members_as_percent_of_their_mean_size": 28.4}, "PBEsol against r²SCAN+rVV10": {"on_each_member's_sign": {"agree": 13, "disagree": 0}, "on_each_pair's_order": {"agree": 73, "disagree": 2, "too_close_to_tell": 3}, "mean_difference": 1.02, "mean_absolute_difference_as_percent_of_the_mean_size": 13.8, "mean_absolute_difference_in_changes_between_members_as_percent_of_their_mean_size": 11.7}, "LDA against r²SCAN+rVV10": {"on_each_member's_sign": {"agree": 13, "disagree": 0}, "on_each_pair's_order": {"agree": 74, "disagree": 2, "too_close_to_tell": 2}, "mean_difference": 1.5, "mean_absolute_difference_as_percent_of_the_mean_size": 20.3, "mean_absolute_difference_in_changes_between_members_as_percent_of_their_mean_size": 16.1}}}, {"quantity": "the wurtzite phase's C33, in GPa", "methods_and_checks": ["DFT, for one domain at 0 K, from structures that the learned potential PET-MAD proposed. Each functional has its own relaxations. Against measurements, the stiffness of stress-free cells in r²SCAN+rVV10 had errors of −16 to +14% (19 values) in AlN and its alloys."], "members": [{"member": "Sc", "r²SCAN+rVV10": 285.0, "r²SCAN": 287.0, "PBEsol": 260.0, "LDA": 269.0, "HSE06": 283.0}, {"member": "B", "r²SCAN+rVV10": 404.0, "r²SCAN": 401.0, "PBEsol": 380.0, "LDA": 399.0, "HSE06": 407.0}, {"member": "Y", "r²SCAN+rVV10": 291.0, "r²SCAN": 291.0, "PBEsol": 265.0, "LDA": 278.0, "HSE06": 287.0}, {"member": "Gd", "r²SCAN+rVV10": 302.0, "r²SCAN": 301.0, "PBEsol": 276.0, "LDA": 290.0, "HSE06": 297.0}, {"member": "La", "r²SCAN+rVV10": 310.0, "r²SCAN": 307.0, "PBEsol": 284.0, "LDA": 299.0, "HSE06": 306.0}, {"member": "Lu", "r²SCAN+rVV10": 291.0, "r²SCAN": 291.0, "PBEsol": 266.0, "LDA": 277.0, "HSE06": 286.0}, {"member": "In", "r²SCAN+rVV10": 361.0, "r²SCAN": 359.0, "PBEsol": 337.0, "LDA": 355.0, "HSE06": 360.0}, {"member": "Er", "r²SCAN+rVV10": 293.0, "r²SCAN": 292.0, "PBEsol": 267.0, "LDA": 279.0, "HSE06": 289.0}, {"member": "Ga", "r²SCAN+rVV10": 394.0, "r²SCAN": 393.0, "PBEsol": 365.0, "LDA": 384.0, "HSE06": 391.0}, {"member": "Nd", "r²SCAN+rVV10": 311.0, "r²SCAN": 309.0, "PBEsol": 284.0, "LDA": 299.0, "HSE06": 305.0}, {"member": "Dy", "r²SCAN+rVV10": 297.0, "r²SCAN": 296.0, "PBEsol": 271.0, "LDA": 284.0, "HSE06": 293.0}, {"member": "Yb", "r²SCAN+rVV10": 289.0, "r²SCAN": 290.0, "PBEsol": 265.0, "LDA": 276.0, "HSE06": 286.0}, {"member": "Sb", "note": "Its own record lists a doubt. In PBEsol and LDA the wurtzite phase's gap is under 0.6 eV, where a functional's error in the gap can weigh heavily on the responses.", "r²SCAN+rVV10": 330.0, "r²SCAN": 326.0, "PBEsol": 303.0, "LDA": 319.0, "HSE06": 332.0}, {"member": "Cr", "note": "Its own record lists a doubt. In r²SCAN+rVV10 and r²SCAN the wurtzite phase's gap is under 0.6 eV, where a functional's error in the gap can weigh heavily on the responses.", "r²SCAN+rVV10": 286.0, "r²SCAN": 288.0, "HSE06": 276.0}, {"member": "Fe", "note": "Its own record lists a doubt. In the wurtzite phase the DFT code warned of lower_energy_magnetic_state.", "r²SCAN+rVV10": 356.0, "r²SCAN": 355.0, "HSE06": 354.0}], "agreement": {"margin": 1.5, "all methods": {"on_each_member's_sign": {"agree": 15, "disagree": 0}, "on_each_pair's_order": {"agree": 98, "disagree": 0, "too_close_to_tell": 7}}, "r²SCAN against r²SCAN+rVV10": {"on_each_member's_sign": {"agree": 15, "disagree": 0}, "on_each_pair's_order": {"agree": 98, "disagree": 0, "too_close_to_tell": 7}, "mean_difference": -0.933, "mean_absolute_difference_as_percent_of_the_mean_size": 0.5, "mean_absolute_difference_in_changes_between_members_as_percent_of_their_mean_size": 4.7}, "HSE06 against r²SCAN+rVV10": {"on_each_member's_sign": {"agree": 15, "disagree": 0}, "on_each_pair's_order": {"agree": 100, "disagree": 0, "too_close_to_tell": 5}, "mean_difference": -3.2, "mean_absolute_difference_as_percent_of_the_mean_size": 1.2, "mean_absolute_difference_in_changes_between_members_as_percent_of_their_mean_size": 7.9}, "PBEsol against r²SCAN+rVV10": {"on_each_member's_sign": {"agree": 13, "disagree": 0}, "on_each_pair's_order": {"agree": 73, "disagree": 0, "too_close_to_tell": 5}, "mean_difference": -25.8, "mean_absolute_difference_as_percent_of_the_mean_size": 8.1, "mean_absolute_difference_in_changes_between_members_as_percent_of_their_mean_size": 3.7}, "LDA against r²SCAN+rVV10": {"on_each_member's_sign": {"agree": 13, "disagree": 0}, "on_each_pair's_order": {"agree": 74, "disagree": 0, "too_close_to_tell": 4}, "mean_difference": -11.5, "mean_absolute_difference_as_percent_of_the_mean_size": 3.6, "mean_absolute_difference_in_changes_between_members_as_percent_of_their_mean_size": 7.9}}}]}